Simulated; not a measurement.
{"formula": "NbO(PO4)", "space_group": "Pnma", "property": "spin–orbit splittings at the band edges", "method": {"name": "r²SCAN with spin–orbit coupling", "program": "dft", "known_error": "In our tests on 11 semiconductors with no atom heavier than tellurium, r²SCAN's split-off energies were typically 5% under the measured ones (in Carrier and Wei, arXiv:cond-mat/0403409), while its gaps are usually too narrow, and its spin splittings have had only one test against measurement (Sakano et al., arXiv:1205.3005)."}, "notes": ["The bands, and so the gap, were made self-consistent with spin–orbit coupling, with no atom moved.", "The crystal has an inversion, which with time reversal keeps every level twofold, so no band's spins are split.", "Coordinates of k are in the reciprocal axes of the conventional cell.", "The remaining notes are on the crystal's structure and ground state.", "A crystal with this formula and space group has been made, but this one began from another, predicted structure, and needn't have the same arrangement of atoms.", "In a wide-gap oxide of Ti, V, Nb, Ta, Mo or W, the gap in r²SCAN is typically 0 to 15% below the measured edge of absorption, by our tests."], "structure": {"cell": {"a": 7.553, "b": 6.466, "c": 7.504}, "sites": [["Nb", "4c", 0.1533, 0.25, 0.2409], ["P", "4c", 0.3774, 0.25, 0.6199], ["O", "4c", 0.0461, 0.25, 0.9938], ["O", "4c", 0.2128, 0.25, 0.4979], ["O", "4c", 0.3795, 0.25, 0.1758], ["O", "8d", 0.1263, 0.5581, 0.2381]], "relaxed_in": "r²SCAN", "starting_structure": "a calculated one from the Materials Project"}, "values": {"r²SCAN_gap_without_the_coupling_eV": 3.71, "r²SCAN_gap_with_the_coupling_eV": 3.71, "valence_top_at": "zone-boundary point k = (0, 0, 0.5)", "conduction_bottom_at": "near k = (0, 0.08, 0.17)", "valence_spin_splitting_meV": 0, "valence_spin_splitting_coefficient_α_eV_Å": 0, "conduction_spin_splitting_meV": 0, "conduction_spin_splitting_coefficient_α_eV_Å": 0}, "ground_state": {"method": "r²SCAN", "program": "dft", "energy_above_hull_meV_per_atom": 11, "magnetic_order": "none"}, "notes_on_the_results": {"notes": ["Without the coupling, neither edge is a threefold level that lies clear of the other bands, so no split-off energy is given.", "The remaining notes are on the crystal's structure and ground state.", "The crystal lies 11 meV per atom above another structure of this formula, a measured one (COD 8103499) in space group P2_1/c."]}, "run_times": {"this_property": ["r²SCAN+SOC single point with band energies (28 atoms, 36 k-points, with a search for the band edges over many further k-points): 19 s on 16 vCPUs (AMD EPYC)."]}}